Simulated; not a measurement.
{"formula": "Sr2CaP2", "space_group": "Ibam", "property": "point defect", "of": {"defect": "Ca on Sr's site"}, "method": {"name": "DD-RSH-CAM supercell at one k-point, with the atoms held where r²SCAN+rVV10 left them after a search in PBEsol, and corrected for its size", "program": "VASP 6.6.1, with our DFT code for the band gap and the permittivities, and pydefect 0.10.1 for the correction"}, "notes": ["Charges from +4 to −2 were calculated, in a supercell of 50 atoms whose images lie 11.9 Å apart. There, at one mean-value k-point, away from Γ, VASP relaxed 22 defect structures with PBEsol, and then, with r²SCAN+rVV10, the best at each charge that the defect held. A relaxation stops, often at its first step in the second functional, once it is predicted to gain under 4 meV more in the first or 8 meV in the second, and that gain is counted. One that runs out of steps may have up to 50 meV left. The size correction (after Kumagai and Oba) uses a static permittivity of 11 to 43 by axis.", "VASP then ran DD-RSH-CAM on four of the defect's structures and on the perfect cell, with the atoms held. Those are the states that were stable in r²SCAN or might become so, and the hybrid hasn't tested any other charge. The valence-band top is the perfect cell's highest level, moved by r²SCAN's step from its k-point to the true top, and the gap of 2.2 eV is DD-RSH-CAM's by our DFT code. DD-RSH-CAM's share of exact exchange falls from 100% at short range to 15% at long range, which is the inverse of the crystal's electronic permittivity, and is half way between at 0.4 Å.", "An electron that might trap itself beside it wasn't sought. This Ca has no valence electron left to give once the defect's charge is 0, so at +2 the further holes are on the host's atoms. Only the nearest neighbours are listed, so longer bonds may be left out.", "The remaining notes are on the crystal's structure and ground state.", "The gap in r²SCAN+rVV10 is typically 20 to 30% too narrow, by our tests."], "structure": {"cell": {"a": 7.665, "b": 11.888, "c": 6.544}, "sites": [["Sr", "8j", 0.1401, 0.3535, 0], ["Ca", "4a", 0, 0, 0.25], ["P", "8j", 0.2471, 0.1105, 0]], "relaxed_in": "r²SCAN+rVV10", "starting_structure": "a calculated one from the Alexandria database"}, "values": {"host_band_gap_eV": 2.24, "stable_charges": null, "transition_levels": [{"charges": "+2/0", "above_valence_band_eV": null, "below_conduction_band_eV": null}]}, "ground_state": {"method": "r²SCAN+rVV10", "program": "our DFT code", "energy_above_hull_meV_per_atom": 49, "magnetic_order": "none"}, "notes_on_the_results": {"notes": ["As the Fermi level rises through the gap, the defect's charge seems to go from +2 to 0. (+2/0) isn't settled: at a charge of +1, its electron might trap itself in so polar a crystal, and no distortion that would trap it was calculated. Whatever that state's energy, the charges +2 and 0 cross 0.07 eV above the valence-band top and 2.17 eV below the conduction-band bottom. The charge of 0 may not be stable at all, since the state at a charge of +1 may lie lower. No negative state was found to be stable in the gap (though the crossing (0/−1) lies only 0.06 eV inside the conduction band).", "Counting from the valence-band top, the study from r²SCAN+rVV10's energies, in HSE06's gap of 2.0 eV, has no level in the gap.", "At a charge of 0, it has 5 P at 2.91 to 3.41 Å and 2 Ca at 3.62 Å, where Sr had 5 P at 3.00 to 3.41 Å and 2 Ca at 3.65 Å. At a charge of +2, it has 5 P at 2.80 to 3.11 Å and 2 Ca at 3.48 to 3.69 Å, where Sr had 5 P at 3.00 to 3.41 Å and 2 Ca at 3.65 Å, and lies 0.6 Å off the site, and 2 P atoms have moved 1.1 to 1.3 Å off their sites, and two P have formed a bond of 2.34 Å."], "on_the_method": {"known_error": "This sort of defect wasn't checked systematically, but donors' levels deeper than 0.1 eV were 0.4 eV from measured ones on average, and anion vacancies' 0.2 eV."}}, "run_times": {"this_property": ["Our DFT code, r²SCAN DFPT permittivity and Born charges with their ground state (10 atoms, 48 k-points, further k-points of its own for the field's response): 29 s on 16 vCPUs (Intel Xeon).", "Our DFT code, RPA@r²SCAN dielectric matrix at one q-point with its ground state (10 atoms, 3 k-points, 1,244 empty bands, 150 eV screening cutoff): 57 s on 16 vCPUs (Intel Xeon).", "Our DFT code, DD-RSH-CAM single point (10 atoms, 32 k-points): 50 s on 16 vCPUs (Intel Xeon).", "Our DFT code, DD-RSH-CAM's screened stand-in single point with band energies (10 atoms, 32 k-points, bands at 1 k-point): 59 s on 16 vCPUs (AMD EPYC).", "Our DFT code, r²SCAN single point, 2 runs (10 atoms): 6 s (32 k-points) and 10 s (144 k-points) on 4 vCPUs (AMD EPYC).", "Our DFT code, r²SCAN single point with band energies, 3 runs (10 atoms): from 7 s (32 k-points, bands at 4 k-points) to 14 s (32 k-points, bands at 63 k-points) on 4 vCPUs, summing to 33 s.", "Our DFT code, HSE06 single point with band energies (10 atoms, 32 k-points, bands at 1 k-point): 48 s on 16 vCPUs (Intel Xeon).", "Our DFT code, r²SCAN DFPT Γ-point phonons, permittivity and Born charges with their ground state (10 atoms, 48 k-points, further k-points of its own for the field's response): 56 s on 16 vCPUs (AMD EPYC).", "Our DFT code, r²SCAN DFPT Γ-point phonons with their ground state (10 atoms, 240 k-points): 97 s on 16 vCPUs (Intel Xeon).", "pydefect, finite-size charge corrections, 31 runs: 2 to 7 s each on 4 vCPUs, summing to 84 s.", "Its runs, timed or not, include those on the perfect crystal, and the semilocal search for the defect's structures."]}}